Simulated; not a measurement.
{"formula": "Sr2SeS", "space_group": "R-3m", "property": "Seebeck coefficient against doping and temperature", "of": {"carriers": "electrons"}, "method": {"name": "Boltzmann equation at a constant relaxation time, on r²SCAN's bands with spin–orbit coupling and without rVV10", "program": "The DFT code and BoltzTraP2 26.3.1", "known_error": "In our only tests with gaps over 1 eV in r²SCAN, on three oxides and TiCoSb, whose gaps reach 2.2 eV, it fell short of all 14 measured coefficients, typically by a third."}, "notes": ["BoltzTraP2 interpolated the bands from 220 k-points that symmetry leaves distinct, and misses further points near the edges by about 1 meV.", "Each mass is that of one parabolic band with as many electrons and the same conductivity or Seebeck coefficient.", "The values without an axis are for grains of all orientations side by side.", "While one sign of carrier conducts, the coefficient depends on how the relaxation time changes with energy, and not on its length. The second set of values has scattering in proportion to the density of states, which in doped crystals missed measurements by more, nearly always falling short, and sometimes had the wrong sign.", "The highest power factor is sought among the dopings of 10¹⁷ to 10²¹ per cm³ that give the coefficient the carriers' own sign, and leave the Fermi level within 0.5 eV of the gap.", "Doping only moves the Fermi level in the static crystal's bands, which is crude at 10²¹ per cm³. Phonon drag and polarons are left out, and whether the crystal can be so doped or so heated isn't calculated.", "The remaining notes are on the crystal's structure and ground state.", "The gap in r²SCAN+rVV10 is typically 20 to 30% too narrow, by our tests."], "structure": {"cell": {"a": 4.332, "c": 21.243}, "sites": [["Sr", "6c", 0, 0, 0.2473], ["Se", "3a", 0, 0, 0], ["S", "3b", 0, 0, 0.5]], "relaxed_in": "r²SCAN+rVV10", "starting_structure": "a calculated one from the Materials Project"}, "values": {"net_doping_per_cm3": [1e+18, 1e+19, 1e+20, 1e+21], "seebeck_coefficient_microvolt_per_K": {"300 K": [-494, -298, -124, -31], "600 K": [-584, -387, -198, -61], "900 K": [-637, -439, -246, -89]}, "seebeck_coefficient_with_scattering_by_density_of_states_microvolt_per_K": {"300 K": [-445, -252, -90, -18], "600 K": [-536, -340, -156, -37], "900 K": [-589, -392, -201, -58]}, "seebeck_coefficient_by_axis_microvolt_per_K": {"a": {"300 K": [-494, -298, -124, -30], "600 K": [-584, -387, -198, -61], "900 K": [-637, -439, -246, -89]}, "c": {"300 K": [-494, -298, -124, -31], "600 K": [-584, -387, -198, -61], "900 K": [-637, -440, -246, -89]}}, "conductivity_over_relaxation_time_1e18_per_ohm_m_s": {"300 K": [0.069, 0.69, 6.8, 62], "600 K": [0.067, 0.67, 6.7, 62], "900 K": [0.066, 0.66, 6.5, 62]}, "conductivity_over_relaxation_time_by_axis_1e18_per_ohm_m_s": {"a": {"300 K": [0.069, 0.69, 6.8, 63], "600 K": [0.067, 0.67, 6.7, 62], "900 K": [0.066, 0.66, 6.5, 62]}, "c": {"300 K": [0.068, 0.68, 6.8, 62], "600 K": [0.067, 0.67, 6.6, 62], "900 K": [0.066, 0.66, 6.5, 62]}}, "fermi_level_above_the_conduction_band_bottom_eV": {"300 K": [-0.08, -0.02, 0.07, 0.34], "600 K": [-0.22, -0.1, 0.04, 0.34], "900 K": [-0.38, -0.2, 0.0, 0.33]}, "conductivity_mass_in_electron_masses": {"300 K": [0.41, 0.41, 0.42, 0.45], "600 K": [0.42, 0.42, 0.42, 0.45], "900 K": [0.43, 0.43, 0.43, 0.46]}, "seebeck_mass_in_electron_masses": {"300 K": [1.0, 1.0, 1.0, 1.0], "600 K": [1.0, 1.0, 1.0, 1.0], "900 K": [1.0, 1.0, 1.0, 1.0]}, "highest_power_factor_over_relaxation_time_1e10_W_per_m_K2_s": {"300 K": 10, "600 K": 29, "900 K": 52}, "doping_at_that_power_factor_per_cm3": {"300 K": 9e+19, "600 K": 2e+20, "900 K": 5e+20}, "seebeck_coefficient_at_that_power_factor_microvolt_per_K": {"300 K": -133, "600 K": -134, "900 K": -133}, "gap_of_these_bands_eV": 2.59}, "ground_state": {"method": "r²SCAN+rVV10", "program": "dft", "energy_above_hull_meV_per_atom": 6, "magnetic_order": "none"}, "notes_on_the_results": {"notes": ["The bands have a gap of 2.59 eV, against a gap of 2.69 eV without spin–orbit coupling.", "Within 0.3 eV of their bottom, the conduction bands have minima at the zone-boundary point k = (0, 0.5, 1) (3 valleys). Here k is in the reciprocal axes of the conventional cell. Valleys with a barrier of under 15 meV between them count as one."]}, "run_times": {"this_property": ["r²SCAN single point, 2 runs (4 atoms): 5 s (108 k-points) and 9 s (392 k-points) on 4 vCPUs (AMD EPYC).", "r²SCAN single point with band energies, 2 runs (4 atoms, 108 k-points): 5 s (bands at 8 k-points) and 9 s (bands at 68 k-points) on 4 vCPUs (AMD EPYC).", "r²SCAN+SOC single point with band energies (4 atoms, 108 k-points, bands at 48 k-points): 9 s on 4 vCPUs (AMD EPYC).", "r²SCAN+SOC single point with band energies, 2 runs (4 atoms, 108 k-points): 7 s (bands at 122 k-points) and 10 s (bands at 90 k-points) on 16 vCPUs (AMD EPYC).", "BoltzTraP2, band interpolation and Boltzmann transport (4 atoms, 5 bands, 220 irreducible k-points): 5 s on 4 vCPUs (AMD EPYC).", "BoltzTraP2, band interpolation and search for valleys (4 atoms, 5 bands, 220 irreducible k-points): 3 s on 4 vCPUs (AMD EPYC).", "Together these used 7.5 vCPU-minutes."]}}